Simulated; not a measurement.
{"formula": "Sc7Sb", "space_group": "Fm-3m", "property": "magnetic moments under pressure", "method": {"name": "r²SCAN, from cells of slightly less and more volume with the shape and atoms relaxed, at 0 K", "program": "dft", "known_error": "In our tests of r²SCAN on three strongly magnetic metals, the net moment's fall with pressure was within 12% of the measured one in two of them, but three times too small in YFe₂, and in 29 crystals whose d ln m/d ln V was 1 or more, another meta-GGA found no magnetic order in half, and typically differed by a factor of two in the rest."}, "notes": ["The values leave out spin–orbit coupling.", "The remaining notes are on the crystal's structure and ground state.", "r²SCAN can give a metal moments that are too large, or that the real one lacks, and can choose the wrong order."], "caution": "The crystal's structure or ground state is in some doubt; see the notes after the results.", "values": {"log_moment_slope_with_log_volume": 0.25, "hydrostatic_bulk_modulus_GPa": 60.5}, "structure": {"cell": {"a": 9.15}, "sites": [["Sc", "4a", 0, 0, 0], ["Sc", "24d", 0, 0.25, 0.25], ["Sb", "4b", 0.5, 0.5, 0.5]], "relaxed_in": "r²SCAN", "starting_structure": "a calculated one from the Alexandria database"}, "ground_state": {"method": "r²SCAN", "program": "dft", "energy_above_hull_meV_per_atom": 126, "magnetic_order": "ferromagnetic", "kind_of_order_is_decided_in_this_method": false}, "notes_on_the_results": {"notes": ["With 2% less and more volume (steps of 0.02 in ln V), and the shape and atoms relaxed, in the same magnetic order, the pressure changes by +1.25 and −1.17 GPa, which is a bulk modulus of 60.5 GPa.", "The integral of the spin density's size, which is 0.40 μB per atom, changes by −0.49% when squeezed and by +0.51% when stretched, so d ln m/d ln V is 0.25. The net moment changes by −0.012 and +0.013 μB per formula unit.", "The remaining notes are on the crystal's structure and ground state.", "The magnetic order is undecided, since the lowest states are too close to rank with confidence."]}, "run_times": {"this_property": ["r²SCAN relaxation in a fixed cell, 3 runs (8 atoms, 8×8×8 k-mesh, spin-polarised, 1 step): 5 to 10 s each on 16 vCPUs, summing to 25 s."]}}